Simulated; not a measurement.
{"film": "amorphous In–Ga–Zn oxide (In:Ga:Zn = 1:4:1)", "defect": "one added H", "method": "Plane-wave PAW DFT in VASP 6.6.1, with the potentials In_d, Ga_d_GW, Zn, O and H, at 450 eV, in a periodic amorphous cell of about 72 metal atoms, made self-consistent at the one k-point (¼, ¼, ¼). Each run begins with a rough one in PBEsol, which in a charged cell gives a BRMIX warning, as it starts from neutral atoms. Every run is a single point at a structure that r²SCAN relaxed in our DFT code, in a cell that a learned potential had quenched. A defect's structure is a minimum from a search about one site. It needn't be the lowest there, nor its charge the stable one. The cell has one defect for about 100 O, and a uniform background cancels any charge. Its O are matched to the perfect film's by the least movement, which also names any vacant site, and a distance from the defect is from the nearest of that site and its H. r²SCAN and LAK are meta-GGAs, and HSE06 is a screened hybrid. A quadrupole coupling, as NMR sees it, is C_Q = eQV_zz/h, where V_zz is the largest principal value in size of the electric field gradient at the nucleus, with the atoms at rest and no spin. η is that tensor's asymmetry, from 0 to 1, and near 1 the sign of C_Q means little. Q is 2.85783 for ²H, −25.58 for ¹⁷O, 772 for ¹¹⁵In, 107 for ⁷¹Ga and 122 for ⁶⁷Zn, in mb (Pyykkö, Mol. Phys. 116, 1328, 2018), the last good to 8%. The cores are frozen, so their polarisation is left out. The atoms described are any H, any hydroxyl's O, the nearest metal to any H on metal and, where electrons are trapped, the nearby metal or pair of metals whose spheres gain most s electrons in r²SCAN. Beside an H, those must also match the metals that hold the electrons in our DFT code. If that leaves no O or no metal, the most changed one is added, which is that within 4 Å whose 1s level the defect moves most, up or down. In, Ga and Zn count as bonded to O within 2.65, 2.35 and 2.5 Å, and to H within 2.45, 2.2 and 2.25, and H to O within 1.3.", "film's_making": "The film is modelled by 8 cubic, periodic and stoichiometric cells of 174 atoms, with no surface and no hydrogen of their own. A learned potential cooled each from a melt, at 10 K/ps from 1,900 to 700 K, at no pressure. r²SCAN relaxed the cells to zero pressure, though a cube keeps a shear stress of about 1 GPa, and aged them: it put a vacancy (neutral, and +2) or a proton at each O, or a hydride beside each metal atom, relaxed, undid that and relaxed again, and kept any form that was over 0.04 eV lower with no O–O or metal–metal bond. A wider search can still find lower ones. A sputtered or ALD film isn't made so, and its structure may differ.", "known_errors": "Against PySCF's r²SCAN with all electrons in 11 small molecules, the gradients at In, Ga and Zn were on average 10 to 12% too small with the usual potentials, and 2 to 4% with semicore ones, which free the next s and p shells. With either they were about 4% too small at O, and 3% too large at H. In four cells of amorphous InGaZnO₄, semicore potentials raised In's by 10%, Ga's by 9% and Zn's by 4%. No value here is corrected for that. In five defects' cells with the usual potentials, a cutoff of 600 eV or four k-points moved an element's in r²SCAN by under 1% on average. No larger cell was tried, and no second code has repeated a film.", "lab_check": "Against seven measured couplings of Zn, Ga and O in crystalline oxides and hydroxides, r²SCAN's median miss was 20%, which misses our bar of 15%, LAK's 20% and HSE06's 18%. r²SCAN's were 20 to 26% too small at three Ga, 43% at the one Zn, and up to 17% too large at three O. With semicore potentials, which we tried afterwards, its median miss was 18%. We found none at In or H, or in a film.", "series": "Quadrupole couplings: added H atoms in amorphous In–Ga–Zn oxide (In:Ga:Zn = 1:4:1)", "cell": {"name": "cell 4, site 149", "atoms_with_no_defect": "In12 Ga48 Zn12 O102", "side_Å": 12.87, "film's_density_g/cm³": 5.53}, "charge": "+1", "hydrogen_is": "a hydroxyl", "atoms_within_4_Å_of_the_defect_or_described_below,_by_their_numbers_in_this_cell,_xyz_in_Å": "H 174: 0.00 0.00 0.00; O 139: -0.06 -0.35 -0.90; O 75: 1.00 -0.51 1.63; Ga 18: -1.37 -1.75 -1.21; O 104: -2.26 -1.21 0.39; Ga 48: 2.39 -0.90 0.54; Ga 26: -0.40 0.72 -2.49; O 79: 0.69 2.15 -1.75; O 122: -0.65 1.70 2.21; O 149: 2.80 0.29 -0.79; Ga 42: 1.15 1.23 2.62; Ga 29: -3.06 0.48 0.62; O 94: -2.39 2.09 0.09; O 80: -0.07 -3.15 -0.79; O 89: -1.55 -0.73 -2.79; O 171: 2.28 2.28 1.67; Ga 23: 0.85 -1.87 3.01; O 172: 1.16 0.33 -3.48; Ga 12: -2.27 -2.45 1.74; Ga 33: 2.35 1.57 -2.50; Ga 46: -1.46 3.21 1.41; O 99: 2.90 -2.43 -0.44; Ga 44: -1.65 0.75 3.45; Ga 55: 1.59 -3.18 -1.63; O 155: -0.62 -3.03 2.44; O 147: -0.67 -0.74 3.83; Zn 70: 3.54 1.82 0.25", "nuclei": [{"nucleus": "²H of atom 174", "is": "a hydroxyl's H", "neighbours_(and_how_many_O_each_metal_has)": "nearest O at 0.969 and 1.97 Å; its O has Ga at 1.94 Å (5 O), Ga at 1.95 Å (5 O)", "C_Q_MHz": {"r²SCAN": 0.28, "LAK": 0.28, "HSE06": 0.282}, "η": {"r²SCAN": 0.03, "LAK": 0.03, "HSE06": 0.03}}, {"nucleus": "¹⁷O of atom 139", "is": "a hydroxyl's O", "neighbours_(and_how_many_O_each_metal_has)": "Ga at 1.94 Å (5 O), Ga at 1.95 Å (5 O); H at 0.969 Å", "from_the_defect_Å": 0.97, "in_the_perfect_film": "Ga at 1.83 Å (4 O), Ga at 1.88 Å (5 O), Ga at 1.95 Å (5 O)", "moved_from_there_Å": 0.31, "in_the_perfect_film_in_r²SCAN": {"C_Q_MHz": 4.85, "η": 0.58}, "C_Q_MHz": {"r²SCAN": -6.27, "LAK": -6.42, "HSE06": -6.32}, "η": {"r²SCAN": 0.67, "LAK": 0.61, "HSE06": 0.69}}, {"nucleus": "⁷¹Ga of atom 48", "is": "the most changed metal within 4 Å", "neighbours": "O at 1.81, 1.84, 1.88 and 1.98 Å; nearest metal Zn at 2.82 Å", "from_the_defect_Å": 2.61, "in_the_perfect_film": "O at 1.81, 1.83, 1.84 and 1.94 Å; nearest metal Ga at 3.02 Å", "moved_from_there_Å": 1.0, "in_the_perfect_film_in_r²SCAN": {"C_Q_MHz": 19.5, "η": 0.83}, "C_Q_MHz": {"r²SCAN": -25.4, "LAK": -25.5, "HSE06": -26.3}, "η": {"r²SCAN": 0.94, "LAK": 0.94, "HSE06": 0.94}}], "other_atoms_within_4_Å": {"columns": "the atom (and its neighbours), its distance from the defect in Å, C_Q in MHz in the perfect film in r²SCAN, the same here in r²SCAN, LAK and HSE06, and η here in r²SCAN", "rows": ["O 75 (Ga3) 1.97 6.60 4.87 4.65 4.95 0.39", "Ga 18 (5 O) 2.53 14.8 15.2 15.0 15.6 0.47", "O 104 (Ga3) 2.60 6.41 6.30 5.87 6.54 0.12", "Ga 26 (5 O) 2.63 23.3 22.0 22.0 22.8 0.27", "O 79 (Ga3) 2.85 5.17 5.01 4.69 5.18 0.51", "O 122 (Ga3) 2.86 6.05 5.81 5.48 6.02 0.29", "O 149 (InGa2Zn) 2.93 2.46 3.94 3.74 4.05 0.74", "Ga 42 (5 O) 3.11 12.3 10.6 10.7 11.0 0.98", "Ga 29 (4 O) 3.16 17.8 18.1 18.0 18.8 0.45", "O 94 (InGa2) 3.18 4.29 4.17 3.86 4.35 0.66", "O 80 (Ga3) 3.25 5.87 6.26 5.94 6.46 0.31", "O 89 (InGa2) 3.27 4.08 4.20 3.79 4.48 0.57", "O 171 (Ga2Zn) 3.63 5.44 5.54 5.13 5.75 0.51", "Ga 23 (6 O) 3.65 16.3 13.3 13.6 13.8 0.72", "O 172 (Ga3Zn) 3.68 3.46 3.63 3.46 3.74 0.78", "Ga 12 (4 O) 3.77 16.3 16.3 16.4 16.9 0.23", "Ga 33 (6 O) 3.77 11.5 20.9 21.1 21.5 0.20", "Ga 46 (5 O) 3.79 10.0 11.1 11.0 11.4 0.85", "O 99 (InGa2Zn) 3.81 2.39 2.33 2.27 2.33 0.72", "Ga 44 (4 O) 3.90 16.3 16.6 16.5 17.2 0.17", "Ga 55 (4 O) 3.91 16.4 16.7 16.9 17.3 0.92", "O 155 (Ga3) 3.94 4.72 4.71 4.55 4.81 0.19", "O 147 (InGa2) 3.96 4.33 4.43 4.14 4.62 0.80", "Zn 70 (5 O) 3.99 21.5 15.3 15.4 15.6 0.63"]}, "run_times": ["r²SCAN ground state, with core levels and field gradients, in VASP, 2 runs (174 to 175 atoms): 571 to 909 s each on 16 vCPUs (Intel Xeon).", "LAK ground state, with core levels and field gradients, in VASP (175 atoms): 871 s on 16 vCPUs (AMD EPYC).", "HSE06 ground state, with core levels and field gradients, in VASP (175 atoms): 3,018 s on 16 vCPUs (Intel Xeon)."]}